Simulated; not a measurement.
{"what": "The least recoil energy that knocks SiH off a surface, as in sputtering and in the ion step of plasma atomic layer etching", "surface": "Si₀.₅Ge₀.₅(100)-(2×1), with one H on each dimer atom", "kick": "It's given to the group SiH, led by its Si, along the outward normal.", "series": "Other records change the material, its ending, the modifier, its coverage, the kicked atoms or the angle.", "method": "Born–Oppenheimer molecular dynamics in plane-wave PAW DFT, with r²SCAN in VASP, a cutoff of 400 eV and no dipole correction. It has a shifted 2×2 mesh, Gaussian smearing of 0.08 eV, whose free energy it follows, and the PAW files Ge, H and Si.", "search": "The kicked atoms are given one common velocity, and the rest start still, at 0 K. Velocity Verlet moves them on VASP's forces, with no thermostat and a time step that keeps each move under about 0.1 Å. As bonds stretch, the electrons are solved again from spin-polarised starts, and a lower state is taken. A trial near the threshold then goes back to about where that state became the lower. The energy that it still gains is added to the outward motion of the kicked atoms and their ligands. A trial ends once the leading atom has turned back, or has come clear, with whatever it carries, by 2.5 Å more than the covalent radii's sum and at least 4 Å, or by 0.8 Å less once it's over the whole slab and pulled by under 0.2 eV/Å. One that does neither in 1.6 ps or 700 steps, or that nears the slab's next image, counts as not leaving. One that is clear counts as leaving if it has energy to spare. That is its kinetic energy along the normal, less the binding that remains and the numerical drift of the total energy, of which a hot molecule, or one with atoms that weren't kicked, is charged only its rise's share. The binding comes from the slab and the fragment calculated apart, each neutral and as it stands. Kicks are tried until one that takes it off and one that doesn't lie within 6%. That assumes that a stronger kick never does less, which can fail where the atom runs into others or can take them with it. Where that seemed likely, a weaker kick was tried too.", "limits": "This is one site and one direction, and counts only the first flight. What leaves is taken to be neutral, and the electrons stay in their lowest state that was found. Their total spin is free to change, which a real flight may be too quick for, and would then cost more. There are no vibrations, which would spread the threshold, and no spin–orbit coupling, which would lower it for a heavy open-shell atom. It isn't the ion energy at which sputtering begins, since an ion passes on only part of its energy, and that has to be turned outwards.", "check_against_measurements": "Three thresholds in r²SCAN were checked against electron-beam damage. A threshold's largest part is the energy to free an atom, which was checked by 24 elements' cohesive energies, without zero-point or spin–orbit terms. In r²SCAN those are a mean of 0.36 eV (6%) off, and the differences between elements 0.51 eV (25%), of which 94% have the right sign. The three thresholds meet the marks that were set beforehand, and those differences miss theirs, of 20%. Neither check has a surface of this sort, so it's unchecked.", "slab": "Ge₂₈H₂₄Si₂₈, over 122 Å². The slab was cut from the bulk crystal, with 7 atomic layers and an H-capped back. The lowest 2 layers and their H are held. The alloy is one random arrangement, with each layer half Ge and every dimer Si–Ge, whereas Ge gathers at a real face. Its lattice is r²SCAN+rVV10's, from our DFT code. Its free atoms were relaxed in r²SCAN in VASP, to a largest force of 0.03 eV/Å.", "threshold_in_r²SCAN": {"eV": 8.15, "between_eV": [7.986, 8.318], "found": "as the middle of those two kicks, to within 2.0%", "the_Si_leaves_just_above_it_as": "SiH", "ratio_to_the_frozen_removal_energy": 1.25}, "the_kicked_atoms": {"about": "In r²SCAN, before the kick. Bonds are judged by distance, up to 1.25 times the covalent radii's sum, but none is counted between a compound's cations, and only one for an H on a non-metal. Bader's charges scatter by about 0.1 e between like atoms, and divide a bond between the host's own atoms unreliably.", "kicked_mass_Da": 29.1, "depth_of_the_Si_under_the_highest_atom_Å": 1.47, "bonds_to_the_rest_Å": {"Si–Ge": [2.38, 2.39, 2.44]}, "bonds_within_the_group_Å": {"Si–H": [1.49]}, "Bader_charges_e": {"the_kicked_Si": 0.91, "the_whole_group": 0.3, "mean_of_the_atoms_that_hold_it": {"Ge": -0.13}}, "the_slab's_gap_on_these_k_points_eV": 1.71}, "frozen_removal_energy": {"about": "The energy to take the kicked atoms far away with every atom frozen, theirs and the slab's, as single points on the r²SCAN structure. The slab and the free atoms are each neutral, and each the lowest that a few starting spins led to. The other methods start from r²SCAN's electronic states, and only rVV10 has long-range dispersion. Nothing relaxes, so it's more than a desorption energy.", "eV": {"r²SCAN": 6.52, "r²SCAN+rVV10": 6.67, "PBEsol": 6.53, "RPBE": 5.66, "HSE06": 6.6}, "the_methods": "agree that it costs energy", "spread_eV": 1.02, "spread_%_of_r²SCAN's": 15.6, "moments_in_r²SCAN_μB": {"free SiH": 1, "the slab that is left": 1.0}}, "trials_in_r²SCAN": [{"kick_eV": 7.986, "outcome": "the Si turned back", "after_fs": 199, "steps_calculated": 150, "highest_rise_of_the_group's_centre_Å": 3.98, "gained_by_changes_of_spin_state_eV": 0.1, "drift_of_the_total_energy_%_of_the_kick": 0.5}, {"kick_eV": 8.318, "outcome": "SiH leaves", "after_fs": 145, "steps_calculated": 99, "highest_rise_of_the_group's_centre_Å": 4.62, "kinetic_energy_along_the_normal_eV": 0.32, "binding_that_remains_eV": 0.12, "spare_eV": 0.21, "gained_by_changes_of_spin_state_eV": 0.04, "drift_of_the_total_energy_%_of_the_kick": -0.2}, {"kick_eV": 8.674, "outcome": "SiH leaves", "after_fs": 125, "steps_calculated": 93, "highest_rise_of_the_group's_centre_Å": 4.8, "kinetic_energy_along_the_normal_eV": 0.96, "binding_that_remains_eV": 0.12, "spare_eV": 0.85, "gained_by_changes_of_spin_state_eV": 0.01, "drift_of_the_total_energy_%_of_the_kick": -0.1}, {"kick_eV": 9.422, "outcome": "SiH leaves", "after_fs": 102, "steps_calculated": 69, "highest_rise_of_the_group's_centre_Å": 4.69, "kinetic_energy_along_the_normal_eV": 2.01, "binding_that_remains_eV": 0.05, "spare_eV": 1.99, "gained_by_changes_of_spin_state_eV": 0.1, "drift_of_the_total_energy_%_of_the_kick": -0.4}], "the_slowest_flight_that_left": {"about": "In r²SCAN, after the kick of 8.318 eV. The rise, the kinetic energy and the pull are along the normal, for the centre of mass of the kicked atoms with any ligands that hung on them, less any that have broken away. Their moment is that within the PAW spheres, which hold only part of it.", "columns": ["fs", "rise_Å", "kinetic_energy_eV", "the_cell's_potential_energy_eV", "pull_back_eV_per_Å", "moment_μB"], "rows": [[7.36, 0.53, 7.31, 1.0, 3.42, 0.0], [15.29, 1.05, 5.21, 2.99, 4.48, 0.0], [24.3, 1.52, 3.32, 4.67, 2.97, 0.01], [35.74, 2.0, 2.27, 5.43, 1.58, 0.01], [50.16, 2.51, 1.59, 5.64, 1.16, 0.01], [68.51, 3.06, 1.15, 6.29, 0.37, 0.13], [86.1, 3.53, 0.97, 6.24, 0.66, 0.15], [107.34, 4.0, 0.56, 6.57, 0.8, 0.12], [138.43, 4.52, 0.34, 6.82, 0.2, 0.26]], "hardest_pull_eV_per_Å": 4.49, "at_a_rise_of_Å": 1.13, "as_SiH_comes_clear": {"angle_from_the_normal_deg": 53, "kinetic_energy_of_its_sideways_motion_eV": 0.56, "kinetic_energy_of_its_rotation_and_vibration_eV": 0.08, "kinetic_energy_of_the_slab_eV": 0.5, "largest_move_of_an_atom_of_the_slab_Å": 0.96}}, "tests_of_the_method": {"The frozen removal energy in r²SCAN on a Γ-centred 3×3 mesh": {"eV": 6.51, "difference_eV": -0.01, "difference_%": -0.1}}, "structure": {"about": "In Å, with atoms counted from 0.", "cell": [[11.067, 0.0, 0.0], [0.0, 11.067, 0.0], [0.0, 0.0, 24.6]], "symbols": ["Si", "Si", "Ge", "Si", "Ge", "Si", "Ge", "Ge", "Ge", "Si", "Ge", "Si", "Si", "Si", "Ge", "Ge", "Si", "Ge", "Ge", "Si", "Ge", "Si", "Si", "Ge", "Si", "Ge", "Si", "Ge", "Si", "Ge", "Ge", "Si", "Ge", "Si", "Si", "Ge", "Si", "Ge", "Ge", "Si", "Ge", "Si", "Si", "Ge", "Ge", "Ge", "Si", "Si", "Si", "Ge", "Si", "Ge", "Si", "Ge", "Si", "Ge", "H", "H", "H", "H", "H", "H", "H", "H", "H", "H", "H", "H", "H", "H", "H", "H", "H", "H", "H", "H", "H", "H", "H", "H"], "positions": [[8.3, 5.533, 2.959], [0.0, 8.3, 2.959], [8.3, 0.0, 2.959], [0.0, 2.767, 2.959], [2.767, 5.533, 2.959], [5.533, 8.3, 2.959], [2.767, 0.0, 2.959], [5.533, 2.767, 2.959], [9.683, 4.15, 4.343], [1.383, 6.917, 4.343], [9.683, 9.683, 4.343], [1.383, 1.383, 4.343], [4.15, 4.15, 4.343], [6.917, 6.917, 4.343], [4.15, 9.683, 4.343], [6.917, 1.383, 4.343], [0.055, 5.512, 5.702], [2.754, 8.278, 5.742], [11.064, 0.047, 5.761], [2.722, 2.809, 5.672], [5.534, 5.534, 5.721], [8.256, 8.3, 5.685], [5.55, 11.046, 5.715], [8.334, 2.74, 5.787], [1.366, 4.125, 7.134], [4.163, 6.92, 7.224], [1.399, 9.705, 7.058], [4.115, 1.384, 6.985], [6.936, 4.166, 7.061], [9.664, 6.899, 6.986], [6.907, 9.665, 7.171], [9.717, 1.401, 7.233], [2.729, 5.491, 8.616], [5.537, 8.306, 8.647], [2.767, 11.056, 8.361], [5.536, 2.775, 8.365], [8.276, 5.544, 8.36], [11.053, 8.326, 8.363], [8.342, 11.059, 8.639], [0.038, 2.762, 8.582], [4.227, 4.078, 9.95], [6.988, 6.837, 9.846], [4.083, 9.777, 9.839], [6.827, 1.436, 9.937], [9.633, 4.238, 9.854], [1.286, 6.985, 9.929], [9.784, 9.611, 9.916], [1.457, 1.285, 9.824], [6.066, 5.081, 11.116], [8.8, 7.782, 11.122], [4.993, 0.453, 11.114], [7.776, 3.325, 11.162], [10.526, 6.05, 11.139], [2.265, 8.878, 11.125], [0.508, 10.594, 11.073], [3.258, 2.177, 11.147], [7.483, 4.721, 2.046], [9.133, 6.326, 2.044], [0.831, 9.102, 2.049], [10.237, 7.505, 2.044], [7.467, 10.225, 2.018], [9.121, 0.841, 2.006], [10.257, 1.954, 2.036], [0.807, 3.582, 2.037], [3.584, 6.371, 2.0], [1.93, 4.685, 2.029], [6.342, 9.119, 2.042], [4.724, 7.488, 2.036], [1.928, 10.234, 2.017], [3.598, 0.842, 2.015], [6.372, 3.599, 2.017], [4.704, 1.916, 2.021], [5.721, 5.489, 12.507], [8.372, 8.155, 12.558], [5.344, 0.043, 12.503], [8.187, 2.981, 12.611], [10.865, 5.653, 12.534], [2.665, 8.533, 12.577], [0.165, 11.002, 12.465], [2.829, 2.523, 12.589]], "held_atoms": [0, 1, 2, 3, 4, 5, 6, 7, 8, 9, 10, 11, 12, 13, 14, 15, 56, 57, 58, 59, 60, 61, 62, 63, 64, 65, 66, 67, 68, 69, 70, 71], "kicked_atoms": [52, 76], "direction_of_the_kick": [0, 0, 1], "moves_of_over_0.2_Å_by_the_end_of_the_trial_at_8.318_eV": {"Si 36": [0.13, 0.05, 0.18], "Ge 37": [-0.04, -0.13, 0.19], "Si 41": [0.17, 0.05, 0.26], "Ge 44": [0.33, 0.19, 0.16], "Ge 45": [-0.23, -0.33, 0.15], "Si 46": [-0.01, -0.17, 0.21], "Ge 49": [-0.22, 0.27, 0.72], "Si 52": [-1.27, 1.28, 4.63], "H 73": [-0.59, 0.63, 0.41], "H 76": [-1.07, 2.65, 4.31]}}, "run_times": ["r²SCAN relaxation in VASP (80 atoms): 371 s on 32 vCPUs (AMD EPYC).", "single point in VASP (r²SCAN), 7 runs (78 to 80 atoms): 66 to 537 s each on 32 vCPUs (AMD EPYC, Intel Xeon).", "single points of a free atom or molecule in VASP, in several spin states (r²SCAN), 4 runs (2 atoms): 32 to 43 s each on 16 vCPUs (AMD EPYC, Intel Xeon).", "a leg of a r²SCAN trajectory in VASP, 9 runs (80 atoms): 2,718 to 4,592 s each on 32 vCPUs (AMD EPYC, Intel Xeon).", "single points in VASP (r²SCAN, r²SCAN+rVV10, PBEsol, RPBE), 2 runs (78 to 80 atoms): 171 to 259 s each on 32 vCPUs (AMD EPYC).", "single points of a free atom or molecule in VASP, in several spin states (r²SCAN, r²SCAN+rVV10, PBEsol, RPBE) (2 atoms): 58 s on 16 vCPUs (AMD EPYC).", "r²SCAN single point in VASP, with Bader's charges by critic2 (80 atoms): 160 s on 32 vCPUs (AMD EPYC).", "single points in VASP (r²SCAN, HSE06), 2 runs (78 to 80 atoms): 586 to 1,466 s each on 32 vCPUs (AMD EPYC).", "single points of a free atom or molecule in VASP, in several spin states (r²SCAN, HSE06) (2 atoms): 139 s on 16 vCPUs (AMD EPYC)."]}